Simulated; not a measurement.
{"step": "MoO2(NH2)Cl2* + H* → MoO2(NH2)Cl* + HCl*", "face": "β-Mo₂N(001)", "about": "Part of a network of reactions for the thermal atomic layer deposition of Mo2N on itself. The slab was cut from the crystal at rev-vdW-DF2's lattice (a = 4.244, c = 7.987 Å), and is 10.3 Å thick, with its lowest 67% of atoms held and Mo and N outermost. In rev-vdW-DF2 it had the lowest surface energy of 12 endings with the film's own formula, of 8 low-index faces that aren't polar, each in its smallest cell. In rev-vdW-DF2's tests of this slab with Cl, CO and an adatom, a finer k-mesh than the energies' moved an energy of adsorption by up to 0.03 eV (1.3%), a wider cell (where the site was the same) by 0.01 eV (0.4%), and more held layers by 0.01 eV (0.6%), where the percentages are of those energies' mean size. In rev-vdW-DF2 3.5% of the bulk crystal's phonon modes are imaginary, down to 125i cm⁻¹, so it may distort, though this slab didn't. By that functional's static energies this ending would take up more N wherever the film is stable, so a lone fragment here binds to a face that would probably be partly covered. Vibrations are taken on a rigid slab, so by the reduced mass the stretch of a bond to one of its N, other than H's, can be a quarter or more too low. The film is taken to be this form of the crystal, though it may grow in another, or be amorphous.", "method": "Plane-wave PAW DFT in our DFT code. rev-vdW-DF2 made the structures and vibrations, from starts that learned potentials proposed, and r²SCAN+rVV10, optB88-vdW and RPBE are single points on those structures. optB88-vdW is close kin to rev-vdW-DF2, so their agreement shows little, and RPBE has no dispersion, so it binds large fragments too weakly. A star marks what is adsorbed. Each fragment is alone in its cell on a clean face, where a film that grows is crowded and rough. Energies are electronic, with no zero-point energy unless they say so. The slab is Mo72N36, with its lowest 72 atoms held, in a cell of 1.08 nm² by 27.5 Å, with a dipole correction. Its k-mesh is 2×2 shifted for structures and 3×3 shifted for energies, which are extrapolated from a Gaussian smearing of 0.2 eV. Each energy had a search for lower electronic states. rev-vdW-DF2's also tested for a magnet, and the other methods have spin only where it found one. Wavenumbers are with the slab held still, so by the reduced mass the stretch of a bond to one of its atoms is too low, by up to about half where that atom is much the lighter. Reactants and products are each at their lowest found, and apart, from runs that aren't among those timed here. Atoms count as bonded within 1.22 times the sum of their covalent radii plus 0.1 Å, and hollows of different stacking aren't told apart.", "search": "The learned potential PET-MAD began 36 scans and 80 guesses with the bonds half made, and refined the lowest. Another learned potential climbed from 32 copies of the lowest tops. DFT tried 1 of the lowest paths, and a lower one may exist. Moves between sites and conformers are taken to be faster than the step. One calculator jumped between all these structures, which is the likely cause of any warning on its trajectory's energy.", "known_errors": ["Against 15 barriers of small molecules on Ru, Rh, Ir and NiAl, derived from measurements (three are those of functionals that match molecular beams, one of them RPBE), the mean absolute error was 0.41 eV (46% of the mean size) in rev-vdW-DF2, 0.50 (55%) in r²SCAN+rVV10, 0.35 (39%) in optB88-vdW and 0.16 (18%) in RPBE. On average rev-vdW-DF2 put the 7 from the gas 0.56 eV (77%) too low, the 5 splittings on the surface 0.29 eV (31%) too low and the 3 recombinations 0.28 eV (22%) too high. In rev-vdW-DF2, 29 differences between them of over 0.2 eV (0.87 on average) were 58% off, and 86% had the right sign. So rev-vdW-DF2 missed our pass mark (0.2 eV and 25%, with differences under 50% off and 85% right in sign). RPBE met it. Trends between faces are barely tested. No measured case had a halogen, a precursor or a large ligand, or was on Mo or a silicide.", "In all 26 whole reactions that were checked against tabulated enthalpies (of metal halides, carbonyls and RuO₄), all four methods put the way from the gaseous precursor to the film too far uphill, by a mean 1.6 to 1.9 eV a molecule (47% to 57% of the mean size). Their spread doesn't show this error, and how it's shared among the steps is unknown.", "A random 162 steps were searched again on PET-MAD alone, about three times as hard and from another seed. In rev-vdW-DF2 its top was over 0.1 eV lower (about 14% of a typical barrier) in 24, and that much higher in 11. Only 10 of the lower ones were converged saddles that lead to the products, and those were at most 0.5 eV lower.", "As a test of the program alone, VASP made r²SCAN+rVV10 single points on the same structures for 1099 steps of smaller fragments without spin. Its barriers differed from our DFT code's by a mean 0.004 eV (0.6% of their mean size), and by at most 0.03."], "outcome": "On the lowest proposed path DFT couldn't converge this step's saddle, so the barrier is only an estimate, which may be too high or too low. The top is no stationary point: DFT relaxed it with its reacting coordinates held where PET-MAD's path was highest, and with springs on any other bond within the adsorbate that was about to part. Its distances from the slab were held too, as a first relaxation slid away from that point or was otherwise unsound. ", "reaction_energy_eV": {"rev-vdW-DF2": 0.82, "r²SCAN+rVV10": 0.9, "optB88-vdW": 0.8, "RPBE": 0.87, "range": "0.10 eV, 12% of their mean size (0.10 eV without RPBE)", "signs": "agree"}, "in_rev-vdW-DF2": {"apart": {"MoO2(NH2)Cl2*": "Mo to 4 Mo; Cl to 1 Mo; N to 1 Mo; O to 1 Mo (×2)", "H*": "H to 4 Mo", "MoO2(NH2)Cl*": "Mo to 4 Mo; Cl to 1 Mo; N to 1 Mo; O to 1 Mo (×2)", "HCl*": "Cl to 1 Mo"}, "at_the_top": {"bonds_to_the_slab_Å": {"Mo1–Mo(s)": [2.65, 2.68, 2.79, 2.93], "Cl3–Mo(s)": [2.57], "N4–Mo(s)": [2.12], "O7–Mo(s)": [1.95], "O8–Mo(s)": [1.86], "H9–Mo(s)": [2.12]}, "own_bonds_Å": {"Mo1–Cl2": 2.41, "Mo1–N4": 2.1, "N4–H5": 1.03, "N4–H6": 1.02, "Mo1–O7": 1.88, "Mo1–O8": 1.96, "Cl3–H9": 1.39}, "bader_charge_e": -1.66, "bader_charges_e": {"Mo1": 1.46, "Cl2": -0.57, "Cl3": -0.36, "N4": -1.17, "H5": 0.37, "H6": 0.38, "O7": -0.95, "O8": -0.98, "H9": 0.15}, "work_function_eV": {"clean": 4.15, "with_it": 4.48}, "d_band_centre_of_the_bonded_atoms_when_clean_eV": -0.31, "largest_move_of_a_slab_atom_Å": 0.3, "wavenumbers_cm-1": "405i 144i 48i 79 94 106 137 146 195 209 221 235 290 305 398 430 463 530 634 657 670 770 782 1482 1659 3347 3442"}}, "run_times": ["a search for a fragment's poses with the learned potential PET-MAD (116 atoms): 1,231 s on 16 vCPUs (Intel Xeon).", "a search for a step's saddles with the learned potential PET-MAD (117 atoms): 10,846 s on 16 vCPUs (Intel Xeon).", "rev-vdW-DF2 search for a saddle and its ends in our DFT code, with the learned potential PET-MAD choosing the steps (117 atoms): 6,745 s on 16 vCPUs (AMD EPYC).", "rev-vdW-DF2 relaxation of a slab in our DFT code (108 atoms): 56 s on 16 vCPUs (AMD EPYC).", "rev-vdW-DF2 single point on a slab in our DFT code, with a search for lower electronic states, 3 runs (108 to 117 atoms): 31 to 1,487 s each on 16 vCPUs (AMD EPYC, Intel Xeon).", "r²SCAN+rVV10 single point on a slab in our DFT code, with a search for lower electronic states, 2 runs (108 to 117 atoms): 227 to 311 s each on 16 vCPUs (AMD EPYC, Intel Xeon).", "optB88-vdW single point on a slab in our DFT code, with a search for lower electronic states, 2 runs (108 to 117 atoms): 95 to 133 s each on 16 vCPUs (AMD EPYC, Intel Xeon).", "RPBE single point on a slab in our DFT code, with a search for lower electronic states, 2 runs (108 to 117 atoms): 76 to 122 s each on 16 vCPUs (AMD EPYC, Intel Xeon).", "searches for saddles and their ends with a learned potential, and not DFT (117 atoms): 30 s on one shared H100.", "rev-vdW-DF2 relaxation of a held top in our DFT code, with the learned potential PET-MAD choosing the steps (117 atoms): 339 s on 16 vCPUs (AMD EPYC).", "rev-vdW-DF2 force constants of an adsorbate by finite differences in our DFT code, 2 runs (117 atoms): 463 to 1,093 s each on 16 vCPUs (AMD EPYC, Intel Xeon)."]}